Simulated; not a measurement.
{"formula": "Rb2KYBr6", "space_group": "P2_1/c", "property": "electric field gradients and quadrupole couplings", "method": {"name": "r²SCAN+rVV10", "program": "dft", "known_error": "In our tests on 74 crystals, 83 quadrupole couplings of various elements lay typically 10% from the measured ones, and within 25% four times in five, though small ones can be far off."}, "notes": ["The gradients are for atoms at rest. Vzz is the tensor's principal value of largest size. A coupling is the size of eQVzz/h, for the isotope's tabulated quadrupole moment Q (Stone, IAEA, INDC(NDS)-0833, 2021). A site's number counts its element's sites in the structure's order.", "The remaining notes are on the crystal's structure and ground state.", "The gap of a halide in r²SCAN+rVV10 is typically 25 to 35% too narrow, by our tests."], "structure": {"cell": {"a": 7.679, "b": 8.418, "c": 13.543, "beta": 123.5}, "sites": [["Rb", "4e", 0.2164, 0.0863, 0.7509], ["K", "2a", 0, 0, 0], ["Y", "2d", 0.5, 0, 0.5], ["Br", "4e", 0.1489, 0.1723, 0.45], ["Br", "4e", 0.2784, 0.7138, 0.443], ["Br", "4e", 0.3773, 0.0327, 0.2656]], "relaxed_in": "r²SCAN+rVV10", "starting_structure": "a calculated one from the Alexandria database"}, "values": {"sites": {"Rb": {"Vzz_1e21_V_per_m2": -1.72, "asymmetry": 0.49, "isotope": "87Rb", "quadrupole_coupling_size_MHz": 5.55, "highest_NQR_line_MHz": 2.88}, "K": {"Vzz_1e21_V_per_m2": 0.56, "asymmetry": 0.3, "isotope": "39K", "quadrupole_coupling_size_MHz": 0.815, "highest_NQR_line_MHz": 0.414}, "Y": {"Vzz_1e21_V_per_m2": 0.95, "asymmetry": 0.42}, "Br1": {"Vzz_1e21_V_per_m2": 7.93, "asymmetry": 0.23, "Vzz_axis": "towards a neighbouring Y", "isotope": "79Br", "quadrupole_coupling_size_MHz": 59.2, "highest_NQR_line_MHz": 29.9}, "Br2": {"Vzz_1e21_V_per_m2": 9.22, "asymmetry": 0.39, "Vzz_axis": "towards a neighbouring Y", "isotope": "79Br", "quadrupole_coupling_size_MHz": 68.8, "highest_NQR_line_MHz": 35.3}, "Br3": {"Vzz_1e21_V_per_m2": 8.19, "asymmetry": 0.35, "Vzz_axis": "towards a neighbouring Y", "isotope": "79Br", "quadrupole_coupling_size_MHz": 61.1, "highest_NQR_line_MHz": 31.2}}}, "ground_state": {"method": "r²SCAN+rVV10", "program": "dft", "energy_above_hull_meV_per_atom": 9, "magnetic_order": "none"}, "notes_on_the_results": {"notes": ["By Löwdin's projections, Br1's p orbital along the axis of Vzz holds 1.81 electrons, and the two across it 1.90 each on average; Br2's p orbital along the axis of Vzz holds 1.81 electrons, and the two across it 1.90 each on average; Br3's p orbital along the axis of Vzz holds 1.81 electrons, and the two across it 1.90 each on average. These counts move charge from anions to cations, so they compare only between sites with like neighbours, and to about 0.03 electron. In our tests an imbalance of under 0.2 electron followed the gradient poorly."]}, "run_times": {"this_property": ["r²SCAN+rVV10 single point with electric field gradients (20 atoms, 60 k-points): 19 s on 16 vCPUs (Intel Xeon).", "r²SCAN+rVV10 single point (20 atoms, 60 k-points): 33 s on 16 vCPUs (Intel Xeon).", "Together these used 14 vCPU-minutes."]}}